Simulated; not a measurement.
{"formula": "CrV3Sb2(PO4)6", "space_group": "P1", "property": "electric field gradients and quadrupole couplings", "method": {"name": "r²SCAN+U (U = 1 eV on Cr and 1 eV on V)", "program": "dft", "known_error": "In our tests on 74 crystals, none a known magnet or with a U, 83 quadrupole couplings lay typically 10% from the measured ones, but small ones can be far off, and in four salts with nearly degenerate d orbitals Fe's Mössbauer splittings were mostly 1.6 to 3 times too large."}, "notes": ["The gradients are for atoms at rest. Vzz is the tensor's principal value of largest size. A coupling is the size of eQVzz/h, for the isotope's tabulated quadrupole moment Q (Stone, IAEA, INDC(NDS)-0833, 2021). A site's number counts its element's sites in the structure's order.", "Spin–orbit coupling is left out, which can move the gradients at and beside Sb. In our tests it moved some heavy elements' by next to nothing, and Bi's in Bi₂Se₃ by over half.", "The gradients are those of the magnetic state, whose order, uneven filling of the orbitals or slight distortion can give a site a gradient or an asymmetry that the structure's symmetry forbids. Where it makes a site's atoms differ, the largest is given. An NQR line leaves out the hyperfine field of that order, which would split it.", "The remaining notes are on the crystal's structure and ground state.", "In our tests on oxides, the gap in r²SCAN with a U missed measured ones by 0.5 eV on average, and was about as often too wide as too narrow.", "r²SCAN+U can choose the wrong magnetic order, or give one to a crystal that really has none.", "With a U, an order of the d orbitals can distort a crystal far more than it really does."], "caution": "Some of these results are doubtful; see the notes after them.", "values": {"sites": {"Cr": {"Vzz_1e21_V_per_m2": 0.79, "asymmetry": 0.38, "isotope": "53Cr", "quadrupole_coupling_size_MHz": 2.85, "highest_NQR_line_MHz": 1.46}, "V1": {"Vzz_1e21_V_per_m2": 6.94, "asymmetry": 0.99, "isotope": "51V", "quadrupole_coupling_size_MHz": 8.73, "highest_NQR_line_MHz": 1.67}, "V2": {"Vzz_1e21_V_per_m2": -6.76, "asymmetry": 0.94, "isotope": "51V", "quadrupole_coupling_size_MHz": 8.5, "highest_NQR_line_MHz": 1.65}, "V3": {"Vzz_1e21_V_per_m2": 7.22, "asymmetry": 0.87, "isotope": "51V", "quadrupole_coupling_size_MHz": 9.08, "highest_NQR_line_MHz": 1.79}, "Sb1": {"Vzz_1e21_V_per_m2": -22.5, "asymmetry": 0.05, "Vzz_axis": "at 42° to its shortest bond (to O)", "isotope": "121Sb", "quadrupole_coupling_size_MHz": 296, "highest_NQR_line_MHz": 88.7}, "Sb2": {"Vzz_1e21_V_per_m2": -21.5, "asymmetry": 0.08, "Vzz_axis": "at 44° to its shortest bond (to O)", "isotope": "121Sb", "quadrupole_coupling_size_MHz": 283, "highest_NQR_line_MHz": 84.6}, "P1": {"Vzz_1e21_V_per_m2": 4.07, "asymmetry": 0.02}, "P2": {"Vzz_1e21_V_per_m2": 4.04, "asymmetry": 0.31}, "P3": {"Vzz_1e21_V_per_m2": 4.1, "asymmetry": 0.4}, "P4": {"Vzz_1e21_V_per_m2": 3.82, "asymmetry": 0.25}, "P5": {"Vzz_1e21_V_per_m2": 3.96, "asymmetry": 0.32}, "P6": {"Vzz_1e21_V_per_m2": 3.67, "asymmetry": 0.19}, "O1": {"Vzz_1e21_V_per_m2": 9.86, "asymmetry": 0.24, "isotope": "17O", "quadrupole_coupling_size_MHz": 6.1, "highest_NQR_line_MHz": 1.81}, "O2": {"Vzz_1e21_V_per_m2": 9.07, "asymmetry": 0.38, "isotope": "17O", "quadrupole_coupling_size_MHz": 5.61, "highest_NQR_line_MHz": 1.64}, "O3": {"Vzz_1e21_V_per_m2": -10.3, "asymmetry": 0.91, "isotope": "17O", "quadrupole_coupling_size_MHz": 6.39, "highest_NQR_line_MHz": 1.72}, "O4": {"Vzz_1e21_V_per_m2": 9.64, "asymmetry": 0.04, "isotope": "17O", "quadrupole_coupling_size_MHz": 5.96, "highest_NQR_line_MHz": 1.79}, "O5": {"Vzz_1e21_V_per_m2": 10.3, "asymmetry": 0.32, "isotope": "17O", "quadrupole_coupling_size_MHz": 6.38, "highest_NQR_line_MHz": 1.88}, "O6": {"Vzz_1e21_V_per_m2": 9.1, "asymmetry": 0.53, "isotope": "17O", "quadrupole_coupling_size_MHz": 5.63, "highest_NQR_line_MHz": 1.61}, "O7": {"Vzz_1e21_V_per_m2": -10.3, "asymmetry": 0.92, "isotope": "17O", "quadrupole_coupling_size_MHz": 6.39, "highest_NQR_line_MHz": 1.71}, "O8": {"Vzz_1e21_V_per_m2": 9.71, "asymmetry": 0.31, "isotope": "17O", "quadrupole_coupling_size_MHz": 6.01, "highest_NQR_line_MHz": 1.77}, "O9": {"Vzz_1e21_V_per_m2": 9.77, "asymmetry": 0.2, "isotope": "17O", "quadrupole_coupling_size_MHz": 6.05, "highest_NQR_line_MHz": 1.8}, "O10": {"Vzz_1e21_V_per_m2": 9.89, "asymmetry": 0.97, "isotope": "17O", "quadrupole_coupling_size_MHz": 6.12, "highest_NQR_line_MHz": 1.63}, "O11": {"Vzz_1e21_V_per_m2": 9.09, "asymmetry": 0.38, "isotope": "17O", "quadrupole_coupling_size_MHz": 5.63, "highest_NQR_line_MHz": 1.64}, "O12": {"Vzz_1e21_V_per_m2": 9.44, "asymmetry": 0.27, "isotope": "17O", "quadrupole_coupling_size_MHz": 5.85, "highest_NQR_line_MHz": 1.73}, "O13": {"Vzz_1e21_V_per_m2": 9.81, "asymmetry": 0.11, "isotope": "17O", "quadrupole_coupling_size_MHz": 6.07, "highest_NQR_line_MHz": 1.82}, "O14": {"Vzz_1e21_V_per_m2": 9.06, "asymmetry": 0.5, "isotope": "17O", "quadrupole_coupling_size_MHz": 5.61, "highest_NQR_line_MHz": 1.61}, "O15": {"Vzz_1e21_V_per_m2": 9.95, "asymmetry": 0.94, "isotope": "17O", "quadrupole_coupling_size_MHz": 6.16, "highest_NQR_line_MHz": 1.64}, "O16": {"Vzz_1e21_V_per_m2": 9.78, "asymmetry": 0.12, "isotope": "17O", "quadrupole_coupling_size_MHz": 6.05, "highest_NQR_line_MHz": 1.81}, "O17": {"Vzz_1e21_V_per_m2": 9.28, "asymmetry": 0.04, "isotope": "17O", "quadrupole_coupling_size_MHz": 5.74, "highest_NQR_line_MHz": 1.72}, "O18": {"Vzz_1e21_V_per_m2": 9.03, "asymmetry": 0.42, "isotope": "17O", "quadrupole_coupling_size_MHz": 5.59, "highest_NQR_line_MHz": 1.62}, "O19": {"Vzz_1e21_V_per_m2": 10.2, "asymmetry": 0.91, "isotope": "17O", "quadrupole_coupling_size_MHz": 6.33, "highest_NQR_line_MHz": 1.7}, "O20": {"Vzz_1e21_V_per_m2": 10.3, "asymmetry": 0.3, "isotope": "17O", "quadrupole_coupling_size_MHz": 6.39, "highest_NQR_line_MHz": 1.88}, "O21": {"Vzz_1e21_V_per_m2": 9.71, "asymmetry": 0.04, "isotope": "17O", "quadrupole_coupling_size_MHz": 6.01, "highest_NQR_line_MHz": 1.8}, "O22": {"Vzz_1e21_V_per_m2": -10.3, "asymmetry": 0.92, "isotope": "17O", "quadrupole_coupling_size_MHz": 6.4, "highest_NQR_line_MHz": 1.71}, "O23": {"Vzz_1e21_V_per_m2": 8.99, "asymmetry": 0.37, "isotope": "17O", "quadrupole_coupling_size_MHz": 5.57, "highest_NQR_line_MHz": 1.63}, "O24": {"Vzz_1e21_V_per_m2": 10.4, "asymmetry": 0.28, "isotope": "17O", "quadrupole_coupling_size_MHz": 6.42, "highest_NQR_line_MHz": 1.9}}}, "structure": {"cell": {"a": 8.549, "b": 8.563, "c": 8.835, "alpha": 61.43, "beta": 89.93, "gamma": 60.08}, "sites": [["Cr", "1a", 0, 0, 0], ["V", "1a", 0.2933, 0.4115, 0.8842], ["V", "1a", 0.5025, 0.9981, 0.4993], ["V", "1a", 0.7955, 0.4113, 0.3851], ["Sb", "1a", 0.1326, 0.7327, 0.4047], ["Sb", "1a", 0.6333, 0.7327, 0.9071], ["P", "1a", 0.1127, 0.4894, 0.2011], ["P", "1a", 0.188, 0.913, 0.7019], ["P", "1a", 0.3987, 0.9113, 0.1996], ["P", "1a", 0.6154, 0.1976, 0.7032], ["P", "1a", 0.6896, 0.199, 0.2015], ["P", "1a", 0.9002, 0.4839, 0.7054], ["O", "1a", 0.0388, 0.1194, 0.5292], ["O", "1a", 0.0689, 0.5017, 0.7101], ["O", "1a", 0.0948, 0.6874, 0.1962], ["O", "1a", 0.1404, 0.511, 0.0248], ["O", "1a", 0.1673, 0.9047, 0.8761], ["O", "1a", 0.2127, 0.7222, 0.7055], ["O", "1a", 0.2159, 0.9023, 0.1987], ["O", "1a", 0.2767, 0.2942, 0.3706], ["O", "1a", 0.3515, 0.1132, 0.0276], ["O", "1a", 0.3866, 0.8883, 0.6998], ["O", "1a", 0.4301, 0.3596, 0.7103], ["O", "1a", 0.4384, 0.8987, 0.3744], ["O", "1a", 0.5334, 0.3225, 0.0298], ["O", "1a", 0.5568, 0.714, 0.2065], ["O", "1a", 0.5853, 0.0294, 0.6996], ["O", "1a", 0.6477, 0.3157, 0.5282], ["O", "1a", 0.6676, 0.0591, 0.377], ["O", "1a", 0.7262, 0.3523, 0.2088], ["O", "1a", 0.73, 0.6827, 0.7055], ["O", "1a", 0.7813, 0.053, 0.875], ["O", "1a", 0.841, 0.5121, 0.5284], ["O", "1a", 0.881, 0.0222, 0.1969], ["O", "1a", 0.9223, 0.518, 0.209], ["O", "1a", 0.9282, 0.2896, 0.8758]], "relaxed_in": "r²SCAN+U (U = 1 eV on Cr and 1 eV on V)", "starting_structure": "a calculated one from the Materials Project"}, "ground_state": {"method": "r²SCAN+U", "program": "dft", "energy_above_hull_meV_per_atom": 54, "magnetic_order": "ferrimagnetic", "kind_of_order_is_decided_in_this_method": false}, "notes_on_the_results": {"notes": ["By Löwdin's projections, Sb1's p orbital along the axis of Vzz holds 0.61 electrons, and the two across it 0.45 each on average; Sb2's p orbital along the axis of Vzz holds 0.61 electrons, and the two across it 0.45 each on average. These counts move charge from anions to cations, so they compare only between sites with like neighbours, and to about 0.03 electron. In our tests an imbalance of under 0.2 electron followed the gradient poorly.", "Where the asymmetry is near 1, Vzz's sign and axis say little.", "The remaining notes are on the crystal's structure and ground state.", "The crystal's relaxation began in space group R3 with 36 atoms in the primitive cell, and didn't keep that symmetry.", "The magnetic order is undecided, since the lowest states are too close to rank with confidence.", "The electrons with a U may settle in several states, and this is the lowest that a search found in this cell."]}, "run_times": {"this_property": ["r²SCAN+U single point with electric field gradients (36 atoms, 144 k-points, spin-polarised): 4.0 min on 16 vCPUs (AMD EPYC).", "r²SCAN+U single point (36 atoms, 144 k-points, spin-polarised): 4.5 min on 16 vCPUs (AMD EPYC).", "Together these used 2.3 vCPU-hours."]}}